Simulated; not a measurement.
{"formula": "Yb2Ni12P7", "space_group": "P-6", "property": "a calculation that gave no result", "of": "relaxed structure and ground state", "method": {"name": "rev-vdW-DF2", "program": "VASP 6.6.1", "in_general": "The crystal is relaxed with density functional theory in VASP, a plane-wave PAW code, using rev-vdW-DF2, a nonlocal van der Waals functional, with spin. DFT starts from a learned potential's guess (PET-MAD or PET-OMat) where that lies near the starting structure, and from the starting structure too where the guess goes far. A few collinear magnetic orders are tried wherever a moment survives, and the relaxation keeps the starting symmetry unless such an order lowers it. All this is at 0 K, for perfectly ordered crystals, without zero-point energy, spin–orbit coupling or a Hubbard U. VASP gives the energies, forces and stresses, and our own optimiser moves the atoms and the cell, with the stress corrected for the finite cutoff."}, "notes": ["Its times may leave out other runs that it had begun."], "structure": {"relaxed_in": null, "starting_structure": "a calculated one from the Materials Project", "before_relaxation": {"space_group": "P-6", "cell": {"a": 9.016, "c": 3.658}, "sites": [["Yb", "1a", 0, 0, 0], ["Yb", "1d", "1/3", "2/3", 0.5], ["Ni", "3j", 0.1019, 0.394, 0], ["Ni", "3j", 0.3903, 0.2104, 0], ["Ni", "3k", 0.0469, 0.764, 0.5], ["Ni", "3k", 0.5464, 0.1195, 0.5], ["P", "1e", "2/3", "1/3", 0], ["P", "3j", 0.0746, 0.6274, 0], ["P", "3k", 0.2617, 0.0375, 0.5]]}}, "notes_on_the_results": {"notes": ["The electrons did not reach self-consistency."]}, "run_times": {"this_calculation": ["VASP, rev-vdW-DF2 single point (21 atoms, 20 k-points, spin-polarised, light settings): 37 min on 32 vCPUs (Intel Xeon).", "The learned potential PET-OMat, finite-difference Hessian to precondition DFT's relaxation (21 atoms): 12 s on 4 vCPUs (AMD EPYC).", "VASP, rev-vdW-DF2 relaxation, with its SCF unconverged, 2 runs (21 atoms, 128 k-points): 76 min to 2.5 h each on 32 vCPUs.", "VASP, check of an input that wasn't run, unfinished: 1 s on 32 vCPUs (Intel Xeon).", "Together these used 140 vCPU-hours."]}}